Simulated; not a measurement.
{"formula": "SnGe3O8", "space_group": "Immm", "property": "quasiparticle band gap", "method": {"name": "G₀W₀ from r²SCAN, without phonons or spin–orbit coupling, but for the values that name the coupling", "program": "dft", "known_error": "In our tests on 25 oxides such as SnO₂, CaO and LaAlO₃, G₀W₀ from r²SCAN missed 12 measured band gaps by 0.4 eV on average, either way, and lay 0.3 above 13 edges of absorption."}, "notes": ["For the gap with spin–orbit coupling, each band edge is moved as the coupling moves it in r²SCAN.", "Excitons absorb light below this gap: by some tens of meV in a covalent semiconductor, by up to several tenths of an eV in an oxide, and by 1 to 4 eV where molecular ions or separate groups, such as NO₂⁻ or VO₄³⁻, hold them.", "The DFT code gives the quasiparticle levels, and our own scripts extrapolate them in plane waves and k-points and interpolate them onto a denser mesh of k-points."], "values": {"band_gap_eV": 3.87, "gap_type": "direct", "valence_top_at": "Γ", "conduction_bottom_at": "Γ", "least_direct_gap_eV": 3.87, "numerical_error_eV": 0.07, "quasiparticle_weight_at_valence_top": 0.78, "quasiparticle_weight_at_conduction_bottom": 0.84, "gap_between_the_same_states_in_r²SCAN_eV": 2.1, "gap_between_the_same_states_with_bare_exchange_eV": 12.2, "band_gap_with_spin_orbit_eV": 3.88, "least_direct_gap_with_spin_orbit_eV": 3.88}, "structure": {"cell": {"a": 5.914, "b": 6.322, "c": 6.424}, "sites": [["Sn", "2a", 0, 0, 0], ["Ge", "2b", 0, 0.5, 0.5], ["Ge", "4f", 0.2527, 0.5, 0], ["O", "4i", 0, 0, 0.3144], ["O", "4j", 0.5, 0, 0.3107], ["O", "8n", 0.2667, 0.1998, 0]], "relaxed_in": "r²SCAN", "starting_structure": "an ordered model of a disordered alloy, made by putting other elements into a structure from the Materials Project or the Crystallography Open Database and relaxing it with the learned potential PET-OMat"}, "ground_state": {"method": "r²SCAN", "program": "dft", "energy_above_hull_meV_per_atom": 42, "band_gap_eV": 2.1, "band_gap_with_spin_orbit_eV": 2.1, "magnetic_order": "none"}, "notes_on_the_results": {"notes": ["On 64 k-points, with the screening and the empty bands cut off at 100 eV, G₀W₀'s gap is an unconverged 3.58 eV. Extrapolating the mesh, from 27 and 64 points, changes that by 0.00 eV. Extrapolating the basis, by runs with harder PAW files and cutoffs of up to 260 eV on a coarser mesh, and by a remainder that is fitted to higher cutoffs in small cells, changes it by +0.30 eV. The numerical error is about ±0.07 eV, mostly from the basis.", "Spin–orbit coupling changes r²SCAN's gap by under 0.02 eV."]}, "run_times": {"this_property": ["G₀W₀@r²SCAN quasiparticle energies with their ground state, 5 runs (12 atoms): from 5 s (4 k-points, 325 bands, 100 eV screening cutoff) to 30 s (4 k-points, 1,199 bands, 260 eV screening cutoff) on 4 vCPUs, summing to 80 s.", "G₀W₀@r²SCAN quasiparticle energies with their ground state (12 atoms, 4×4×4 k-mesh, 325 bands, 100 eV screening cutoff): 12 s on 16 vCPUs (AMD EPYC).", "r²SCAN single point with band energies (12 atoms, 72 k-points, bands at 19 k-points): 5 s on 4 vCPUs (AMD EPYC 9R45).", "r²SCAN+SOC single point with band energies (12 atoms, 72 k-points, with a search for the band edges over many further k-points): 21 s on 16 vCPUs (Intel Xeon).", "Together these used 14 vCPU-minutes."]}}